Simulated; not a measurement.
{"formula": "ZrTi6Pb4", "space_group": "R-3m", "property": "electric field gradients and quadrupole couplings", "method": {"name": "r²SCAN", "program": "dft", "known_error": "In our tests on 74 crystals, none a known magnet or with a U, 83 quadrupole couplings lay typically 10% from the measured ones, but small ones can be far off, and in four salts with nearly degenerate d orbitals Fe's Mössbauer splittings were mostly 1.6 to 3 times too large."}, "notes": ["The gradients are for atoms at rest. Vzz is the tensor's principal value of largest size. A coupling is the size of eQVzz/h, for the isotope's tabulated quadrupole moment Q (Stone, IAEA, INDC(NDS)-0833, 2021). A site's number counts its element's sites in the structure's order.", "Spin–orbit coupling is left out, which can move the gradients at and beside Pb. In our tests it moved some heavy elements' by next to nothing, and Bi's in Bi₂Se₃ by over half.", "We haven't compared a gradient at Pb1 and Pb2 with measurement, so the known error doesn't cover it.", "The remaining notes are on the crystal's structure and ground state.", "r²SCAN can give a metal moments that are too large, or that the real one lacks, and can choose the wrong order."], "caution": "Some of these results are doubtful; see the notes after them.", "structure": {"cell": {"a": 5.822, "c": 22.87}, "sites": [["Zr", "3a", 0, 0, 0], ["Ti", "18h", 0.159, 0.841, 0.439], ["Pb", "6c", 0, 0, 0.1263], ["Pb", "6c", 0, 0, 0.3315]], "relaxed_in": "r²SCAN", "starting_structure": "a calculated one from the Open Quantum Materials Database"}, "values": {"sites": {"Zr": {"Vzz_1e21_V_per_m2": -6.72, "asymmetry": 0.03, "isotope": "91Zr", "quadrupole_coupling_size_MHz": 28.6, "highest_NQR_line_MHz": 8.58}, "Ti": {"Vzz_1e21_V_per_m2": -3.54, "asymmetry": 0.05, "isotope": "49Ti", "quadrupole_coupling_size_MHz": 21.1, "highest_NQR_line_MHz": 4.52}, "Pb1": {"Vzz_1e21_V_per_m2": -4.74, "asymmetry": 0.1}, "Pb2": {"Vzz_1e21_V_per_m2": -42.3, "asymmetry": 0.03}}}, "ground_state": {"method": "r²SCAN", "program": "dft", "energy_above_hull_meV_per_atom": 0, "magnetic_order": "antiferromagnetic"}, "notes_on_the_results": {"notes": ["Among the atoms of Ti, Vzz lies along 3 different directions.", "At Zr, Pb1 and Pb2, a coarser mesh of k-points may change the gradient by up to a quarter, or by 0.04 × 10²¹ V/m² where it is small.", "The gradients are those of the magnetic state, whose order, uneven filling of the orbitals or slight distortion can give a site a gradient or an asymmetry that the structure's symmetry forbids. Where it makes a site's atoms differ, the largest is given. Vzz runs from −3.54 to −3.34 at Ti. An NQR line leaves out the hyperfine field of that order, which would split it.", "The remaining notes are on the crystal's structure and ground state.", "In its magnetic order, a distortion strains the crystal by up to 0.5% and shifts atoms by up to 0.03 Å, which is averaged out in the structure that is given."]}, "run_times": {"this_property": ["r²SCAN single point with electric field gradients, 2 runs (22 atoms, spin-polarised): 2.5 min (200 k-points) and 4.6 min (504 k-points) on 16 vCPUs."]}}